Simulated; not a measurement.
{"material": "Au(111) on ZrO₂(111) (baddeleyite structure)", "family": "metal films on oxides and halides", "design": {"metal": "Au(111)", "substrate": "ZrO2(111)"}, "interface": "Au(111) on ZrO₂(111) (baddeleyite structure)", "metal_structure": "fcc", "model": "A clean film on a clean face, at 0 K. It is strained to a common cell with at least six of its atoms to a layer, and never to a smaller one or a multiple of that, even where the two lattices match, so it usually meets the face at many different sites. The work of adhesion is the work to part them, or twice the metal's surface energy if that is less. The contact angle follows from it by the Young–Dupré equation.", "method": "r²SCAN+rVV10 with PAW at 450 eV, in the DFT code. The learned potential PET-MAD searched for the face's reconstruction and the film's placing, and DFT relaxed the lowest that it found, with the ceramic's lower half held and the film's outer layers rigid. There is no dipole correction. Each material's crystal and surface energy, and an insulator's band edges, were calculated once beforehand, and aren't among this design's timed runs.", "check_against_measurements": {"summary": "The work of adhesion was compared with published wetting, mostly read at second hand (Harding 1970, Ogino 1973, Li 1992, Gladkikh 2015, and others). Nearly all is of liquid drops, whose works were divided by 0.78, the median ratio of the liquids' measured tensions to the calculated surface energies. On 46 pairs, changes were 0.73 J/m² off, against 0.84 for predicting none, but changes of substrate alone were no better than predicting none, and Fe, Co and Ni on silica came out about 1 J/m² too low. So the least change is supported only for a change of metal. A single contact angle, fitted to all pairs, does better, at 0.60. Pairs that reacted in the laboratory were left out, though some are allowed here, such as Ti on MgO. The angle was not scored, and the height and the barrier are unchecked. Three pairs that were found later, on Y₂O₃ and BaTiO₃, were missed by 0.4 to 0.6 J/m², and leave those figures nearly as they are. Only 16 of the listed crystals were compared, so the rest are unchecked, as are films of Sb, Bi and compounds.", "properties": {"work of adhesion": {"bar": "missed, with an error in a change of 0.73 J/m² where at most 0.45 was allowed, and 73% of signs right where 80% were needed", "least_change_taken_as_resolved": "0.8 J/m²"}}, "failed": {"a work of adhesion's change between two substrates": "an error in a change of 0.68 J/m², against a bar of 0.45 and 0.60 for predicting no change"}}, "work_of_adhesion_J_per_m2": 0.66, "work_to_part_J_per_m2": 0.66, "work_to_part_before_sides_relax_J_per_m2": 0.74, "work_to_part_by_PET_MAD_J_per_m2": 0.18, "given_back_as_sides_relax_J_per_m2": {"film": 0.02, "ceramic": 0.06}, "contact_angle_degrees": 117, "metal_surface_energy_J_per_m2": 1.22, "ceramic_surface_energy_mean_of_both_faces_J_per_m2": 1.57, "first_layer_above_highest_ceramic_atom_angstrom": 2.18, "first_layer_to_nearest_ceramic_atom": {"Au–O": {"least_angstrom": 2.3, "mean_angstrom": 2.88, "film_atoms": 7, "film_atoms_near_the_least": 2, "near_means_within_angstrom": 0.35}, "Au–Zr": {"least_angstrom": 3.36, "mean_angstrom": 3.54, "film_atoms": 7, "film_atoms_near_the_least": 6, "near_means_within_angstrom": 0.35}}, "in_the_top_angstrom_of_a_cell_of_the_bare_face": "4 O and 1 Zr", "area_angstrom2": 49.4, "film_principal_strains": [0.0352, -0.0633], "angle_as_laid_between_film_shortest_in_plane_bond_and_face_shortest_repeat_degrees": 19.7, "k_mesh": [4, 4, 1], "electron_barrier_with_HSE06_edges_eV": 1.98, "ceramic_HSE06_gap_on_its_mesh_eV": 5.23, "barrier_range_over_the_middle_atoms_eV": 0.85, "barrier_definition": "The bulk's HSE06 conduction edge, lined up on the electrostatic potential at the slab's middle atoms, less the slab's r²SCAN+rVV10 Fermi level. The range is the span of those atoms' line-ups. That span is between single sites of a thin, relaxed slab, and isn't the mean's error. In 173 test designs the innermost atoms alone moved the mean by at most about 0.25 eV.", "bulk_HSE06_and_r2SCAN_edges_seconds_on_16_CPUs": 103, "crystals": ["ZrO₂ is indexed in P21/c, with a = 5.131 Å, b = 5.232 Å, c = 5.290 Å, β = 99.2°, as DFT relaxed it."], "structure_relaxed_by_PET_MAD": {"cell_angstrom": [[7.328, 0.0, 0.0], [-3.144, 6.743, 0.0], [0.0, 0.0, 28.62]], "elements": ["O", "O", "O", "O", "Zr", "Zr", "Zr", "Zr", "O", "O", "O", "O", "O", "O", "O", "O", "Zr", "Zr", "Zr", "Zr", "O", "O", "O", "O", "O", "O", "O", "O", "Zr", "Zr", "Zr", "Zr", "O", "O", "O", "O", "Au", "Au", "Au", "Au", "Au", "Au", "Au", "Au", "Au", "Au", "Au", "Au", "Au", "Au", "Au", "Au", "Au", "Au", "Au", "Au", "Au", "Au", "Au", "Au", "Au", "Au", "Au", "Au"], "positions_angstrom": [[3.321, 3.567, 5.5], [-1.075, 2.902, 5.769], [1.007, 5.459, 5.839], [-2.502, 6.27, 6.024], [2.987, 5.273, 6.437], [-0.751, 4.881, 6.503], [4.346, 2.312, 6.693], [0.361, 1.599, 6.773], [5.783, 0.697, 7.093], [2.43, 1.574, 7.156], [4.626, 4.116, 7.619], [0.308, 3.471, 7.751], [-0.534, 5.826, 8.326], [2.45, 5.175, 8.499], [0.43, 0.945, 8.73], [4.364, 1.859, 8.908], [2.452, 0.882, 9.282], [5.877, 0.402, 9.359], [0.571, 4.445, 9.516], [4.007, 3.965, 9.653], [2.144, 2.983, 9.989], [-1.292, 3.888, 10.187], [0.855, 6.399, 10.387], [3.848, 5.776, 10.565], [6.139, 1.372, 11.16], [1.843, 0.75, 11.286], [4.032, 3.29, 11.761], [0.688, 4.133, 11.806], [-1.231, 3.229, 12.151], [2.125, 2.558, 12.199], [4.089, 6.704, 12.39], [0.341, 6.281, 12.438], [-1.51, 5.322, 12.797], [2.315, 6.108, 13.035], [0.244, 1.931, 13.114], [3.194, 1.271, 13.399], [5.122, 6.927, 15.855], [2.452, 5.972, 15.808], [7.088, 5.022, 15.772], [3.223, 8.9, 15.809], [7.841, 7.932, 15.831], [1.276, 10.804, 15.716], [5.915, 9.884, 15.796], [6.738, 6.641, 18.283], [4.038, 5.666, 18.298], [8.679, 4.713, 18.297], [4.795, 8.574, 18.295], [2.099, 7.602, 18.259], [2.846, 10.498, 18.288], [7.49, 9.534, 18.282], [8.303, 6.313, 20.752], [5.612, 5.35, 20.752], [2.92, 4.386, 20.752], [6.358, 8.24, 20.752], [3.667, 7.276, 20.752], [4.413, 10.166, 20.752], [1.722, 9.203, 20.752], [5.212, 6.955, 23.12], [2.521, 5.992, 23.12], [7.157, 5.028, 23.12], [3.267, 8.882, 23.12], [7.904, 7.918, 23.12], [1.322, 10.808, 23.12], [5.959, 9.845, 23.12]]}, "structure_relaxed_by_DFT": {"cell_angstrom": [[7.328, 0.0, 0.0], [-3.144, 6.743, 0.0], [0.0, 0.0, 28.62]], "elements": ["O", "O", "O", "O", "Zr", "Zr", "Zr", "Zr", "O", "O", "O", "O", "O", "O", "O", "O", "Zr", "Zr", "Zr", "Zr", "O", "O", "O", "O", "O", "O", "O", "O", "Zr", "Zr", "Zr", "Zr", "O", "O", "O", "O", "Au", "Au", "Au", "Au", "Au", "Au", "Au", "Au", "Au", "Au", "Au", "Au", "Au", "Au", "Au", "Au", "Au", "Au", "Au", "Au", "Au", "Au", "Au", "Au", "Au", "Au", "Au", "Au"], "positions_angstrom": [[3.321, 3.567, 5.5], [-1.075, 2.902, 5.769], [1.007, 5.459, 5.839], [-2.502, 6.27, 6.024], [2.987, 5.273, 6.437], [-0.751, 4.881, 6.503], [4.346, 2.312, 6.693], [0.361, 1.599, 6.773], [5.783, 0.697, 7.093], [2.43, 1.574, 7.156], [4.626, 4.116, 7.619], [0.308, 3.471, 7.751], [-0.534, 5.826, 8.326], [2.45, 5.175, 8.499], [0.43, 0.945, 8.73], [4.364, 1.859, 8.908], [2.452, 0.882, 9.282], [5.877, 0.402, 9.359], [0.571, 4.445, 9.516], [4.018, 3.964, 9.652], [2.148, 2.988, 9.992], [-1.291, 3.877, 10.169], [0.861, 6.396, 10.375], [3.867, 5.776, 10.545], [6.135, 1.366, 11.145], [1.865, 0.756, 11.276], [4.04, 3.29, 11.753], [0.684, 4.128, 11.786], [-1.226, 3.212, 12.149], [2.141, 2.581, 12.197], [4.119, 6.689, 12.377], [0.341, 6.258, 12.419], [-1.521, 5.319, 12.733], [2.327, 6.088, 12.986], [0.254, 1.914, 13.075], [3.223, 1.255, 13.351], [5.009, 6.935, 15.605], [2.359, 5.989, 15.501], [7.003, 5.047, 15.487], [3.134, 8.939, 15.535], [7.733, 7.958, 15.624], [1.196, 10.83, 15.461], [5.832, 9.925, 15.507], [6.694, 6.664, 17.968], [3.99, 5.679, 17.984], [8.636, 4.74, 17.966], [4.76, 8.606, 17.969], [2.072, 7.619, 17.937], [2.807, 10.521, 17.975], [7.449, 9.556, 17.97], [8.314, 6.362, 20.36], [5.623, 5.399, 20.36], [2.931, 4.436, 20.36], [6.369, 8.289, 20.36], [3.678, 7.326, 20.36], [4.424, 10.216, 20.36], [1.733, 9.252, 20.36], [5.223, 7.005, 22.728], [2.532, 6.041, 22.728], [7.168, 5.078, 22.728], [3.278, 8.931, 22.728], [7.915, 7.968, 22.728], [1.333, 10.858, 22.728], [5.97, 9.895, 22.728]]}, "run_times": ["search of a film's placings with PET-MAD (64 atoms): 50 s on 16 vCPUs (AMD EPYC).", "r²SCAN+rVV10 relaxation of a slab, 5 runs (28 to 64 atoms): 44 to 196 s each on 16 vCPUs (AMD EPYC, Intel Xeon).", "r²SCAN+rVV10 levels of a slab (64 atoms): 64 s on 16 vCPUs (AMD EPYC)."]}